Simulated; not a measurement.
{"formula": "ScGa7N8", "space_group": "Cm", "property": "point defect", "of": {"defect": "N vacancy", "site": ["N", "2a", 0.7623, 0, 0.6538]}, "method": {"name": "r²SCAN supercell at one k-point, searched from several starting structures in PBEsol, corrected for its size, and set against HSE06's band edges, with the energies of the states that are stable or nearly so from a larger supercell of 128 atoms", "program": "VASP 6.6.1, with our DFT code for the band edges and the permittivity, and pydefect 0.10.1 for the correction", "known_error": "Seven anion vacancies' levels were 0.6 eV from measured ones on average; formation energies were 0.5 eV off for Schottky and Frenkel pairs, nearly all in halides, and a like calculation of neutral oxygen vacancies was 0.8 eV off; those tests had no larger supercell."}, "notes": ["The remaining notes are on the crystal's structure and ground state.", "The gap in r²SCAN is typically 20 to 30% too narrow, by our tests."], "caution": "Some of these results are doubtful; see the notes after them.", "structure": {"cell": {"a": 10.434, "b": 6.445, "c": 7.64, "beta": 133}, "sites": [["Sc", "2a", 0, 0, 0], ["Ga", "2a", 0.0884, 0, 0.6671], ["Ga", "2a", 0.504, 0, 0.0043], ["Ga", "2a", 0.5812, 0, 0.6645], ["Ga", "4b", 0.2518, 0.2526, 0.5012], ["Ga", "4b", 0.338, 0.248, 0.1709], ["N", "2a", 0.1984, 0, 0.9997], ["N", "2a", 0.2771, 0, 0.6679], ["N", "2a", 0.6937, 0, 0.0023], ["N", "2a", 0.7623, 0, 0.6538], ["N", "4b", 0.027, 0.2599, 0.1763], ["N", "4b", 0.4406, 0.2518, 0.5021]], "relaxed_in": "r²SCAN", "starting_structure": "an ordered model of a disordered alloy, made by putting other elements into a structure from the Materials Project or the Crystallography Open Database and relaxing it with the learned potential PET-OMat"}, "values": {"host_band_gap_eV": 3.38, "stable_charges": [3, 2, 1, 0, -1], "further_charges_may_be_stable": true, "transition_levels": [{"charges": "+3/+2", "above_valence_band_eV": 0.42, "below_conduction_band_eV": 2.96}, {"charges": "+2/+1", "above_valence_band_eV": 0.7, "below_conduction_band_eV": 2.68}, {"charges": "+1/0", "above_valence_band_eV": 2.82, "below_conduction_band_eV": 0.57}, {"charges": "0/-1", "above_valence_band_eV": 3.33, "below_conduction_band_eV": 0.06}], "formation_energy_with_fermi_level_at_valence_band_top_eV": {"+3": -1.51, "+2": -1.09, "+1": -0.39, "0": 2.43, "-1": 5.76, "-2": 9.36}, "formation_energy_with_fermi_level_in_mid_gap_eV": 1.3, "growth_for_these_energies": {"favours_the_defect": "most", "chemical_potentials_from_elements_at_0_K_eV": {"N": -1.31}, "in_equilibrium_with": ["the phases into which the crystal would decompose, in its place", "elemental Ga", "solid ScN from the Materials Project"]}, "opposite_growth": {"chemical_potentials_from_elements_at_0_K_eV": {"N": -1.03}, "in_equilibrium_with": ["the phases into which the crystal would decompose, in its place", "N₂ gas at 1000 K and 1 bar"], "adds_to_formation_energy_eV": 0.28}, "unpaired_electrons": {"+3": 0, "+2": 1, "+1": 0, "0": 1, "-1": 0}, "capture_of_a_carrier": {"charge_before": 2, "captures": "electron", "zero_phonon_line_eV": 2.68, "relaxation_energy_eV": 0.78, "mean_phonon_energy_meV": 41, "huang_rhys_factor": 19.2, "classical_barrier_to_nonradiative_capture_eV": 1.16, "emission_peak_if_radiative_eV": 1.9, "emission_width_at_300_K_eV": 0.52}}, "ground_state": {"method": "r²SCAN", "program": "our DFT code", "energy_above_hull_meV_per_atom": 71, "magnetic_order": "none"}, "notes_on_the_results": {"notes": ["Charges from +3 to −3 were calculated, in a supercell of 64 atoms whose images lie 10.0 Å apart. There, at one mean-value k-point, away from Γ, VASP relaxed 51 defect structures with PBEsol, and then, with r²SCAN, the best at each charge that the defect held. A relaxation stops, often at its first step in the second functional, once it is predicted to gain under 4 meV more in the first or 8 meV in the second, and that gain is counted. One that runs out of steps may have up to 50 meV left. The size correction (after Kumagai and Oba) uses a static permittivity of 10.1 to 11.2 by axis. Each of three sites of N had its own search through the charges. The numbers here are for the site N4, on which the defect costs least in r²SCAN, to within 0.1 eV, in mid-gap. Of the six sites that N has, only three were calculated.", "Aligned by the mean electrostatic potential, HSE06's valence-band top lies 0.53 eV below r²SCAN's, and its conduction-band bottom 0.28 eV above r²SCAN's, whose gap is 2.56 eV with the supercell's settings. Unless it is said below, a deep level stays put while those edges move, so its depth changes by that edge's shift.", "With r²SCAN, VASP also relaxed the states that are stable or nearly so in a larger supercell, of 128 atoms whose images lie 12.3 Å apart, and corrected them likewise. That changed their energies by +0.20 eV at +3, +0.22 eV at +2, +0.22 eV at +1, +0.23 eV at 0, +0.23 eV at −1 and +0.11 eV at −2. The results include those changes, while the structures, the relaxation that follows a capture and any other state's energy are the first cell's. Counting from the valence-band top, the first cell alone gave (+3/+2) at 0.40 eV; (+2/+1) at 0.70 eV; (+1/0) at 2.81 eV; (0/−1) at 3.33 eV. A still larger cell might move the formation energy by up to as much again, either way.", "At a charge of +3, its 3 nearest Ga (at first 1.94 Å away) move about 0.45 Å outwards, and its nearest Sc (at first 2.05 Å away) moves about 0.1 Å inwards. At a charge of +2, with one unpaired electron and 38% of the atoms' spin on one Sc and two Ga, its 3 nearest Ga (at first 1.94 Å away) move about 0.2 Å outwards, and its nearest Sc (at first 2.05 Å away) moves about 0.1 Å inwards. At a charge of +1, its 3 nearest Ga (at first 1.94 Å away) move by under 0.05 Å on average, and its nearest Sc (at first 2.05 Å away) moves about 0.1 Å inwards. At a charge of 0, with one unpaired electron and 57% of the atoms' spin on one Ga, one Sc and one N, its 3 nearest Ga (at first 1.94 Å away) move about 0.05 Å inwards, and its nearest Sc (at first 2.05 Å away) moves about 0.2 Å inwards. At a charge of −1, its 3 nearest Ga (at first 1.94 Å away) move about 0.1 Å inwards, and its nearest Sc (at first 2.05 Å away) moves about 0.25 Å inwards.", "These energies put the crystal 71 meV per atom above its competing phases of other formulas, so it is taken as level with them, which narrows the chemical potentials' range or fixes them.", "At a charge of +2 the defect can capture an electron from the conduction-band bottom, which frees 2.68 eV. The atoms then move, by 3.2 amu^½ Å in mass-weighted distance, and give 0.78 eV to phonons, so the emission peaks at 1.90 eV. Of that relaxation, 0.15 eV is the correction for the cell's size, mostly for the ions' polarisation beyond it. The motion and its forces are only those within the cell. By the forces that set off that motion, the phonons' mean energy is 41 meV, and so the Huang–Rhys factor is 19. That makes the band 0.42 eV wide at half its height in the cold, and 0.52 eV at 300 K. The two states' parabolas cross 1.2 eV up, which is the classical barrier to capture without light. Any error in HSE06's gap passes into these energies. Stiff modes rule the phonons' mean energy, so the Huang–Rhys factor is a lower bound. In our tests in GaN, this method's emission peaks were 0.15 to 0.9 eV too low.", "The levels on the other sites are only for information, and are from r²SCAN's energies in the first supercell, counted from HSE06's valence-band top. On N3 it costs 0.27 eV more in mid-gap, and has (+3/+2) at 0.97 eV; (+2/+1) at 0.98 eV; (+1/0) at 3.10 eV; (0/−1) at 3.25 eV. On N5 it costs 0.12 eV more in mid-gap, and has (+3/+2) at 0.43 eV; (+2/+1) at 0.69 eV; (+1/0) at 2.69 eV; (0/−1) at 3.20 eV. Another site is within 0.1 eV of the cheapest somewhere in the gap, and its donor and deepest levels may differ from the reported site's by over 0.25 eV, so the real crystal may have both sites' levels.", "A separate search, for the crystal's doping limits, found this defect lower in the first supercell, with a formation energy at the valence-band top of −2.29 eV at a charge of +3, though perhaps on another site. So a stable charge or a level may be missing or wrong here.", "With the Fermi level at the valence-band top, the formation energy is 13.58 eV at a charge of −3. By these runs that charge is never stable, and in a larger cell the defect may not keep it.", "N₂ is taken as no richer than at 1000 K and 1 bar, and all else is at 0 K. With the Fermi level less than 0.55 eV above the valence-band top its energy is below zero, so it would form until it had pushed the Fermi level back. No growth is in equilibrium with so unstable a crystal. Its own atoms' chemical potentials are on average 0.07 eV higher than those that are used, and one element's may be several times that, which would shift the formation energies, but not the levels.", "At a charge of −2, where it isn't stable, the last carriers may be the band's own, which only so small a cell holds near the defect. The level (+3/+2) lies inside r²SCAN's own valence band, and would leave the gap if it moved with that edge to HSE06's. The level (0/−1) lies inside r²SCAN's own conduction band, and would leave the gap if it moved with that edge to HSE06's. The level (0/−1) lies so near the conduction-band bottom that the charge −1 may not be stable. An element's sites are numbered in the order in which the structure lists them. HSE06 often makes so wide a gap too narrow, by a few tenths of an eV or, in the widest, by over 2 eV, so levels may lie further from one edge or both than is given, and one just inside the true gap may be missed. The edges' error also passes into the formation energies of charged states, and of those with a shallow or localised carrier."]}, "run_times": {"this_property": ["Our DFT code, r²SCAN single point (16 atoms, 45 k-points): 11 s on 4 vCPUs (Intel Xeon 6975P-C).", "Our DFT code, HSE06 single point with band energies (16 atoms, 45 k-points, bands at 5 k-points): 92 s on 16 vCPUs (AMD EPYC).", "Our DFT code, r²SCAN single point with band energies (16 atoms, 100 k-points, bands at 4 k-points): 21 s on 4 vCPUs (AMD EPYC).", "Our DFT code, r²SCAN DFPT Γ-point phonons, permittivity and Born charges with their ground state (16 atoms, 96 k-points, further k-points of its own for the field's response): 2.6 min on 4 vCPUs (AMD EPYC 9R45).", "pydefect, finite-size charge corrections, 68 runs: 2 to 4 s each on 4 vCPUs, summing to 2.8 min.", "Its runs, timed or not, include those on the perfect crystal, and any on an element, but not those behind its hull of competing phases."]}}